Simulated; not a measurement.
{"formula": "Mg3MoN4", "space_group": "C2/m", "property": "effective masses", "method": {"name": "r²SCAN without spin–orbit coupling or phonons, as the bare bands' conductivity masses, averaged over each edge's carriers at 300 K", "program": "The DFT code and BoltzTraP2 26.3.1", "known_error": "In our tests against HSE06 with spin–orbit coupling, r²SCAN's mean masses were 8% off for the electrons of 12 semiconductors and 13% off for the holes of nine, which were mostly too light."}, "notes": ["A carrier's mass is the harmonic mean over directions.", "The distance to the next band is the least at one k-point, among the states within 0.1 eV of the edge.", "Coordinates of k are in the reciprocal axes of the conventional cell.", "The remaining notes are on the crystal's structure and ground state.", "The gap in r²SCAN is typically 20 to 30% too narrow, by our tests."], "caution": "The crystal's structure or ground state is in some doubt; see the notes after the results.", "values": {"electron_mass_mₑ": 1.8, "electron_masses_by_direction_mₑ": {"at 30° from c": 1.6, "along b": 1.6, "at 30° from the normal to the bc plane": 2.4}, "electron_density_of_states_mass_mₑ": 1.8, "effective_density_of_conduction_states_at_300_K_per_cm3": 6e+19, "conduction_bottom_at": "zone-boundary point k = (1, 0, 0)", "distance_to_the_next_conduction_band_eV": 0.67, "hole_mass_mₑ": 0.98, "hole_masses_by_direction_mₑ": {"at 15° from a": 0.62, "at 15° from the normal to the ab plane": 0.99, "along b": 2.3}, "hole_density_of_states_mass_mₑ": 1.1, "effective_density_of_valence_states_at_300_K_per_cm3": 2.8e+19, "valence_top_at": "Γ", "distance_to_the_next_valence_band_eV": 0.36}, "structure": {"cell": {"a": 9.08, "b": 7.12, "c": 6.028, "beta": 90.48}, "sites": [["Mg", "4i", 0.1138, 0, 0.3238], ["Mg", "8j", 0.1175, 0.2678, 0.8317], ["Mo", "4i", 0.3316, 0, 0.6696], ["N", "4i", 0.1247, 0, 0.682], ["N", "4i", 0.3568, 0, 0.3663], ["N", "8j", 0.1234, 0.2755, 0.18]], "relaxed_in": "r²SCAN", "starting_structure": "a calculated one from the Materials Project"}, "ground_state": {"method": "r²SCAN", "program": "dft", "energy_above_hull_meV_per_atom": 30, "magnetic_order": "none"}, "notes_on_the_results": {"notes": ["The remaining notes are on the crystal's structure and ground state.", "The crystal lies 30 meV per atom above another structure of this formula, one from the Materials Project in space group Pmn2_1."]}, "run_times": {"this_property": ["r²SCAN single point with band energies, 5 runs (16 atoms, 48 k-points): from 6 s (bands at 89 k-points) to 13 s (bands at 254 k-points) on 16 vCPUs (AMD EPYC), summing to 46 s.", "BoltzTraP2, band interpolation and Boltzmann transport (16 atoms, 4 bands, 598 irreducible k-points): 8 s on 4 vCPUs (AMD EPYC).", "Together these used 13 vCPU-minutes."]}}